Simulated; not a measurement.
{"formula": "AlNbO4", "space_group": "C2/m", "property": "orbital make-up of the electronic states", "method": {"name": "r²SCAN, with Löwdin's projections of the states", "program": "our DFT code", "known_error": "In our tests on 61 crystals, our DFT code and VASP agreed within 0.05 eV on a centre and 1 point on a share nine times in ten, but another choice of orbitals often changes a share by 10 to 60% of itself, and typically moves a centre by 0.1 eV, or by 0.3 for an early metal's d and 0.7 for a metal's p."}, "notes": ["Our DFT code projects the states on free atoms' orbitals, made orthogonal by Löwdin's method, and our own script averages over energy, so counts and shares are approximate.", "A shell's centre is the mean energy of the middle 80% of its filled states, over all its element's atoms, and its marks are the means around their 10% and 90% points. Its count includes its share of the bonds, so a formally empty shell has one too.", "What a shell has below the lowest energy that is counted, as in the 2s bands of N, O and F, is left out, so its count can be short.", "Energies are from the valence-band top, and states are counted down to −12 eV. A shell may have gaps between its marks, so its centre is a mean and needn't be a level. Weight in a distant band can pull a mark far out, and the centre too.", "The shares of the highest filled and the lowest empty state are means over any states that are degenerate with them. Those within 0.3 eV can differ, since a flatter band nearby can outweigh that state.", "The rest of the states lies in shells that aren't named, such as most elements' outer s, or in no orbital, as between the atoms. Most metals' empty p shells aren't projected on, so their neighbours' counts and shares take in part of that weight.", "The remaining notes are on the crystal's structure and ground state.", "In a wide-gap oxide of Ti, V, Nb, Ta, Mo or W, the gap in r²SCAN is typically 0 to 15% below the measured edge of absorption, by our tests."], "caution": "The crystal's structure or ground state is in some doubt; see the notes after the results.", "values": {"filled_shells": {"Al 3p": {"electrons_per_atom": 0.6, "centre_eV": -4.1, "lower_mark_eV": -5.7, "upper_mark_eV": -2.0}, "Nb 4d": {"electrons_per_atom": 2.5, "centre_eV": -3.99, "lower_mark_eV": -5.8, "upper_mark_eV": -1.9}, "O 2p": {"electrons_per_atom": 4.9, "centre_eV": -2.77, "lower_mark_eV": -5.4, "upper_mark_eV": -1.0}}, "shares_within_0.3_eV_of_the_valence_band_top_percent": {"O 2p": 93, "Nb 4d": 4, "Al 3p": 1, "the rest": 2}, "shares_within_0.3_eV_of_the_conduction_band_bottom_percent": {"Nb 4d": 80, "O 2p": 17, "Al 3p": 1, "the rest": 2}, "shares_of_the_highest_filled_state_percent": {"O 2p": 96, "Nb 4d": 2, "Al 3p": 1, "the rest": 2}, "shares_of_the_lowest_empty_state_percent": {"Nb 4d": 81, "O 2p": 15, "Al 3p": 2, "the rest": 1}}, "structure": {"cell": {"a": 12.108, "b": 3.766, "c": 37.151, "beta": 90.74}, "sites": [["Al", "4i", 0.0141, 0, 0.2206], ["Al", "4i", 0.1445, 0, 0.0524], ["Al", "4i", 0.1831, 0, 0.3875], ["Al", "4i", 0.3073, 0, 0.115], ["Al", "4i", 0.3528, 0, 0.5538], ["Al", "4i", 0.4778, 0, 0.2798], ["Nb", "4i", 0.0104, 0, 0.1228], ["Nb", "4i", 0.1543, 0, 0.9548], ["Nb", "4i", 0.1808, 0, 0.29], ["Nb", "4i", 0.3101, 0, 0.2116], ["Nb", "4i", 0.3506, 0, 0.4563], ["Nb", "4i", 0.4797, 0, 0.3774], ["O", "4i", 0.0032, 0, 0.9389], ["O", "4i", 0.0066, 0, 0.2741], ["O", "4i", 0.023, 0, 0.383], ["O", "4i", 0.0264, 0, 0.1711], ["O", "4i", 0.1408, 0, 0.0026], ["O", "4i", 0.1456, 0, 0.7836], ["O", "4i", 0.1575, 0, 0.1048], ["O", "4i", 0.1621, 0, 0.8902], ["O", "4i", 0.165, 0, 0.228], ["O", "4i", 0.176, 0, 0.4404], ["O", "4i", 0.1927, 0, 0.5493], ["O", "4i", 0.194, 0, 0.3381], ["O", "4i", 0.2934, 0, 0.1636], ["O", "4i", 0.3152, 0, 0.0598], ["O", "4i", 0.3196, 0, 0.9488], ["O", "4i", 0.3263, 0, 0.2734], ["O", "4i", 0.3346, 0, 0.394], ["O", "4i", 0.3457, 0, 0.6067], ["O", "4i", 0.3622, 0, 0.7155], ["O", "4i", 0.3637, 0, 0.5044], ["O", "4i", 0.4668, 0, 0.118], ["O", "4i", 0.4667, 0, 0.3292], ["O", "4i", 0.4852, 0, 0.2268], ["O", "4i", 0.4958, 0, 0.4397]], "relaxed_in": "r²SCAN", "starting_structure": "a calculated one from the Materials Project"}, "ground_state": {"method": "r²SCAN", "program": "our DFT code", "energy_above_hull_meV_per_atom": 14, "magnetic_order": "none"}, "notes_on_the_results": {"notes": ["The remaining notes are on the crystal's structure and ground state.", "The crystal's relaxation began in space group P-1 with 72 atoms in the primitive cell, and ended within 0.03 Å of the higher symmetry of space group C2/m.", "The crystal lies 14 meV per atom above another structure of this formula, one from the Materials Project in space group C2/m too but with its atoms arranged differently."]}, "run_times": {"this_property": ["Our DFT code, r²SCAN single point with density of states (72 atoms, 84 k-points, 432-point k-mesh for the density of states): 11 min on 16 vCPUs (AMD EPYC)."]}}